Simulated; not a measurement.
{"formula": "Zn2SnGeN4", "space_group": "Pmn2_1", "property": "electronic permittivity and Born charges", "method": {"name": "HSE06 perturbation theory, with the ions held, on the structure from r²SCAN", "program": "dft", "known_error": "In our tests of HSE06 on 19 crystals without moments, the electronic permittivity was typically 2% from the measured one, and at worst 35% too low."}, "notes": ["Those differ slightly, which adds to the error of any difference between the runs, and can by itself fail a check.", "The indices and the reflectance, at normal incidence, hold well below the gap and above the vibrations, and the polarisability is by Clausius and Mossotti's relation. A single permittivity is a mean over directions, and the single index and the reflectance follow from the mean electronic permittivity. The principal indices are listed lowest first, and the birefringence is their spread.", "Tensors have x along a and y in the plane of a and b, and a Born tensor is that of the atom at its site's listed position, with a row for each direction of the field. An element's sites are numbered in the structure's order.", "The structure's stability wasn't tested in HSE06.", "The values leave out spin–orbit coupling."], "caution": "Some of these results are doubtful; see the notes after them.", "values": {"electronic_permittivity": 5.68, "refractive_index": 2.38, "principal_refractive_indices": [2.344, 2.396, 2.409], "birefringence": 0.065, "reflectance_below_the_gap": 0.167, "electronic_polarisability_Å3_per_formula_unit": 14.4, "electronic_permittivity_tensor": [[5.74, 0, 0], [0, 5.5, 0], [0, 0, 5.81]], "born_charges_e": [{"site": "Zn", "mean": 2.04, "tensor": [[1.82, -0.05, -0.06], [0.08, 2.22, 0.06], [0.05, -0.16, 2.09]]}, {"site": "Sn", "mean": 3.4, "tensor": [[3.6, 0, 0], [0, 2.97, 0.02], [0, -0.19, 3.61]]}, {"site": "Ge", "mean": 3.1, "tensor": [[3.43, 0, 0], [0, 2.66, -0.15], [0, 0.42, 3.2]]}, {"site": "N1", "mean": -2.64, "tensor": [[-2.39, 0, 0], [0, -2.69, -0.24], [0, -0.31, -2.83]]}, {"site": "N2", "mean": -2.63, "tensor": [[-2.39, 0, 0], [0, -2.36, 0.2], [0, 0.06, -3.15]]}, {"site": "N3", "mean": -2.65, "tensor": [[-2.94, -0.17, 0.15], [-0.12, -2.51, 0.12], [0.1, 0.01, -2.5]]}]}, "structure": {"cell": {"a": 6.487, "b": 5.702, "c": 5.335}, "sites": [["Zn", "4b", 0.2492, 0.166, 0], ["Sn", "2a", 0, 0.3411, 0.5004], ["Ge", "2a", 0, 0.672, 0.0017], ["N", "2a", 0, 0.3608, 0.8885], ["N", "2a", 0, 0.6741, 0.3506], ["N", "4b", 0.2339, 0.8284, 0.8833]], "relaxed_in": "r²SCAN", "starting_structure": "a calculated one from the Alexandria database"}, "ground_state": {"method": "r²SCAN", "program": "dft", "energy_above_hull_meV_per_atom": 11, "magnetic_order": "none"}, "notes_on_the_results": {"notes": ["The field's k-mesh was a little too coarse. So HSE06's response is corrected by two thirds of the change that r²SCAN shows from that mesh to a converged one, since HSE06's electronic permittivity changed by about that share in our tests. Uncorrected, the mean electronic permittivity is 5.56.", "Where the gap without exact exchange is narrow or closed, as it is here, HSE06's electronic permittivity can be far off.", "The remaining notes are on the crystal's structure and ground state.", "At its size, the gap in r²SCAN is typically 20 to 40% too narrow, by our tests, and can be under half the real one."]}, "run_times": {"this_property": ["HSE06 single point (16 atoms, 48 k-points): 28 s on 16 vCPUs (AMD EPYC).", "HSE06 DFPT permittivity and Born charges with their ground state (16 atoms, 48 k-points): 20 min on 16 vCPUs (AMD EPYC).", "r²SCAN DFPT permittivity and Born charges with their ground state (16 atoms, 48 k-points): 67 s on 16 vCPUs (AMD EPYC).", "r²SCAN DFPT permittivity and Born charges with their ground state (16 atoms, 120 k-points, 720-point k-mesh for the density and further k-points of its own for the field's response): 2.0 min on 16 vCPUs (AMD EPYC).", "Together these used 6.3 vCPU-hours."]}}